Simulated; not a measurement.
{"formula": "TlFe(SeO4)2", "space_group": "R-3", "property": "orbital make-up of the electronic states", "method": {"name": "r²SCAN+U (U = 2.5 eV on Fe), with Löwdin's projections of the states", "program": "our DFT code", "known_error": "In our tests on eleven compounds of Cr to Ni, VASP's U, which acts on other orbitals than our DFT code's, gave the d states 1 to 9 points more of the valence edge, in one made the lowest empty state another band's, and moved the d states' centre up by up to 0.4 eV and the anion's p down by up to 0.6 in the five where those were compared, while another choice of orbitals often changes a share by 10 to 60% of itself."}, "notes": ["Our DFT code projects the states on free atoms' orbitals, made orthogonal by Löwdin's method, and our own script averages over energy, so counts and shares are approximate.", "A shell's centre is the mean energy of the middle 80% of its filled states, over all its element's atoms, and its marks are the means around their 10% and 90% points. Its count includes its share of the bonds, so a formally empty shell has one too.", "What a shell has below the lowest energy that is counted, as in the 2s bands of N, O and F, is left out, so its count can be short.", "Energies are from the valence-band top, and states are counted down to −12 eV, or −17 for Tl 6s. A shell may have gaps between its marks, so its centre is a mean and needn't be a level. Weight in a distant band can pull a mark far out, and the centre too.", "The U lowers the filled states of the shell that it acts on and raises the empty ones, so these figures depend on its size.", "The shares of the highest filled and the lowest empty state are means over any states that are degenerate with them. Those within 0.3 eV can differ, since a flatter band nearby can outweigh that state.", "The rest of the states lies in shells that aren't named, such as most elements' outer s, or in no orbital, as between the atoms. Most metals' empty p shells aren't projected on, so their neighbours' counts and shares take in part of that weight.", "These states are calculated without spin–orbit coupling, which would split Se 4p and Tl 6p.", "The remaining notes are on the crystal's structure and ground state.", "In our tests on oxides, the gap in r²SCAN with a U missed measured ones by 0.5 eV on average, and was about as often too wide as too narrow.", "r²SCAN+U can choose the wrong magnetic order, or give one to a crystal that really has none."], "caution": "The crystal's structure or ground state is in some doubt; see the notes after the results.", "values": {"filled_shells": {"Tl 6s": {"electrons_per_atom": 2.0, "centre_eV": -2.02, "lower_mark_eV": -3.6, "upper_mark_eV": -0.1}, "Tl 6p": {"electrons_per_atom": 0.4, "centre_eV": -2.48, "lower_mark_eV": -6.3, "upper_mark_eV": -0.9}, "Fe 3d": {"electrons_per_atom": 5.6, "centre_eV": -5.92, "lower_mark_eV": -7.7, "upper_mark_eV": -2.1}, "Se 4p": {"electrons_per_atom": 1.4, "centre_eV": -5.65, "lower_mark_eV": -7.1, "upper_mark_eV": -3.2}, "O 2p": {"electrons_per_atom": 4.9, "centre_eV": -2.58, "lower_mark_eV": -6.7, "upper_mark_eV": -0.7}}, "shares_within_0.3_eV_of_the_valence_band_top_percent": {"O 2p": 65, "Tl 6s": 31, "Fe 3d": 1, "the rest": 2}, "shares_within_0.3_eV_of_the_conduction_band_bottom_percent": {"Fe 3d": 89, "O 2p": 8, "Se 4p": 1, "the rest": 2}, "shares_of_the_highest_filled_state_percent": {"O 2p": 62, "Tl 6s": 35, "Fe 3d": 1, "the rest": 1}, "shares_of_the_lowest_empty_state_percent": {"Fe 3d": 86, "O 2p": 8, "Se 4p": 1, "the rest": 5}}, "structure": {"cell": {"a": 4.992, "c": 25.297}, "sites": [["Tl", "3a", 0, 0, 0], ["Fe", "3b", 0, 0, 0.5], ["Se", "6c", 0, 0, 0.235], ["O", "6c", 0, 0, 0.2991], ["O", "18f", 0.007, 0.3678, 0.8803]], "relaxed_in": "r²SCAN+U (U = 2.5 eV on Fe)", "starting_structure": "a calculated one from the Alexandria database"}, "ground_state": {"method": "r²SCAN+U", "program": "our DFT code", "energy_above_hull_meV_per_atom": 0, "magnetic_order": "antiferromagnetic", "kind_of_order_is_decided_in_this_method": false}, "notes_on_the_results": {"notes": ["The remaining notes are on the crystal's structure and ground state.", "The magnetic order is undecided, since the lowest states are too close to rank with confidence.", "The gap depends on the order: in r²SCAN+U and on the same k-points, another state, with a net moment of 5.0 μB per formula unit, has a gap that is 0.09 eV narrower."]}, "run_times": {"this_property": ["Our DFT code, r²SCAN+U single point with density of states (24 atoms, 54 k-points, 588-point k-mesh for the density of states, spin-polarised): 3.5 min on 16 vCPUs (Intel Xeon)."]}}